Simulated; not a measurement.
{"formula": "ZnS", "space_group": "F-43m", "property": "Seebeck coefficient against doping and temperature", "of": {"carriers": "holes"}, "method": {"name": "Boltzmann equation at a constant relaxation time, on HSE06's bands with spin–orbit coupling, as our own script fitted them to its levels and r²SCAN's", "program": "The DFT code and BoltzTraP2 26.3.1", "known_error": "In our only tests with gaps over 1 eV in r²SCAN, on three oxides and TiCoSb, whose gaps reach 2.2 eV, it fell short of all 14 measured coefficients, typically by a third."}, "notes": ["BoltzTraP2 interpolated the bands from 147 k-points that symmetry leaves distinct, and misses further points near the edges by about 1 meV.", "Each mass is that of one parabolic band with as many holes and the same conductivity or Seebeck coefficient.", "While one sign of carrier conducts, the coefficient depends on how the relaxation time changes with energy, and not on its length. The second set of values has scattering in proportion to the density of states, which in doped crystals missed measurements by more, nearly always falling short, and sometimes had the wrong sign.", "Doping only moves the Fermi level in the static crystal's bands, which is crude at 10²¹ per cm³. Phonon drag and polarons are left out, and whether the crystal can be so doped or so heated isn't calculated.", "The remaining notes are on the crystal's structure and ground state.", "The gap in r²SCAN is typically 20 to 30% too narrow, by our tests."], "caution": "Some of these results are doubtful; see the notes after them.", "structure": {"cell": {"a": 5.39}, "sites": [["Zn", "4a", 0, 0, 0], ["S", "4c", 0.25, 0.25, 0.25]], "relaxed_in": "r²SCAN", "starting_structure": "a measured one from the Crystallography Open Database"}, "values": {"net_doping_per_cm3": [1e+18, 1e+19, 1e+20, 1e+21], "seebeck_coefficient_microvolt_per_K": {"300 K": [568, 372, 194, 64], "600 K": [678, 480, 286, 117], "900 K": [734, 536, 340, 158]}, "seebeck_coefficient_with_scattering_by_density_of_states_microvolt_per_K": {"300 K": [485, 291, 129, 42], "600 K": [606, 409, 223, 81], "900 K": [671, 473, 280, 114]}, "conductivity_over_relaxation_time_1e18_per_ohm_m_s": {"300 K": [0.034, 0.34, 3.4, 35], "600 K": [0.034, 0.34, 3.4, 34], "900 K": [0.034, 0.34, 3.4, 34]}, "fermi_level_below_the_valence_band_top_eV": {"300 K": [-0.1, -0.04, 0.04, 0.19], "600 K": [-0.26, -0.14, -0.01, 0.17], "900 K": [-0.45, -0.27, -0.08, 0.15]}, "conductivity_mass_in_electron_masses": {"300 K": [0.83, 0.83, 0.84, 0.81], "600 K": [0.83, 0.83, 0.82, 0.82], "900 K": [0.83, 0.83, 0.83, 0.83]}, "seebeck_mass_in_electron_masses": {"300 K": [1.8, 1.8, 2.0, 2.2], "600 K": [2.1, 2.1, 2.1, 2.2], "900 K": [2.2, 2.2, 2.2, 2.2]}, "highest_power_factor_over_relaxation_time_1e10_W_per_m_K2_s": {"300 K": 17, "600 K": 48, "900 K": 85}, "doping_at_that_power_factor_per_cm3": {"300 K": 4e+20, "600 K": 8e+20, "900 K": 1e+21}, "seebeck_coefficient_at_that_power_factor_microvolt_per_K": {"300 K": 104, "600 K": 129, "900 K": 158}, "gap_of_these_bands_eV": 3.35}, "ground_state": {"method": "r²SCAN", "program": "dft", "energy_above_hull_meV_per_atom": 0, "magnetic_order": "none"}, "notes_on_the_results": {"notes": ["The bands are r²SCAN's, corrected by a fit to HSE06's own levels at 58 k-points. Near the edges the fit misses a point that is left out of it by about 3 meV, on average.", "The bands have a gap of 3.35 eV, against a gap of 2.68 eV in r²SCAN with spin–orbit coupling.", "Within 0.3 eV of their top, the valence bands have maxima at Γ (one valley, shared by 2 bands) and at Γ (one valley, 0.07 eV lower).", "The highest power factor is sought among the dopings of 10¹⁷ to 10²¹ per cm³ that give the coefficient the carriers' own sign, and leave the Fermi level within 0.5 eV of the gap. At 900 K it is still rising at one of those limits."]}, "run_times": {"this_property": ["r²SCAN+SOC single point with band energies, 5 runs (2 atoms, 6×6×6 k-mesh): from 3 s (bands at 2 k-points) to 9 s (bands at 73 k-points) on 4 vCPUs, summing to 30 s.", "Gaussian-process model of a hybrid's correction to the bands, 3 runs: 1 to 2 s each on 4 vCPUs (AMD EPYC), summing to 5 s.", "HSE06+SOC single point with band energies, 2 runs (2 atoms, 5×5×5 k-mesh, light settings): 79 s (bands at 20 k-points) and 92 s (bands at 28 k-points) on 16 vCPUs.", "BoltzTraP2, band interpolation and Boltzmann transport (2 atoms, 8 bands, 147 irreducible k-points): 10 s on 4 vCPUs (AMD EPYC).", "BoltzTraP2, band interpolation and search for valleys (2 atoms, 8 bands, 147 irreducible k-points): 6 s on 4 vCPUs (AMD EPYC).", "Together these used 49 vCPU-minutes."]}}